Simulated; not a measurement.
{"formula": "SrCoNiAs2", "space_group": "I-4m2", "property": "orbital make-up of the electronic states", "method": {"name": "r²SCAN, with Löwdin's projections of the states", "program": "our DFT code", "known_error": "In our tests on 61 crystals, our DFT code and VASP agreed within 0.05 eV on a centre and 1 point on a share nine times in ten, but another choice of orbitals often changes a share by 10 to 60% of itself, and typically moves a centre by 0.1 eV, or by 0.3 for an early metal's d and 0.7 for a metal's p."}, "notes": ["Our DFT code projects the states on free atoms' orbitals, made orthogonal by Löwdin's method, and our own script averages over energy, so counts and shares are approximate.", "A shell's centre is the mean energy of the middle 80% of its filled states, over all its element's atoms, and its marks are the means around their 10% and 90% points. Its count includes its share of the bonds, so a formally empty shell has one too.", "Energies are from the Fermi level, and states are counted down to −12 eV, or −17 for As 4s and As 4p. A shell may have gaps between its marks, so its centre is a mean and needn't be a level. Weight in a distant band can pull a mark far out, and the centre too.", "Densities of states are of both spins, and are converged to about 5%, except beside narrow peaks and in dips. Those at the Fermi level are averaged over about 0.1 eV, so beside a steep edge they take in its tail.", "The rest of the states lies in shells that aren't named, such as most elements' outer s, or in no orbital, as between the atoms. Most metals' empty p shells aren't projected on, so their neighbours' counts and shares take in part of that weight.", "The empty d shell of Sr is projected on for the shares, and not for the counts.", "The d shell of Sr is wide enough to take in part of the neighbours' states, so its weight at the Fermi level can be too high.", "The remaining notes are on the crystal's structure and ground state.", "r²SCAN can give a metal moments that are too large, or that the real one lacks, and can choose the wrong order."], "caution": "The crystal's structure or ground state is in some doubt; see the notes after the results.", "values": {"filled_shells": {"Co 3d": {"electrons_per_atom": 7.9, "centre_eV": -2.3, "lower_mark_eV": -4.3, "upper_mark_eV": -0.7}, "Ni 3d": {"electrons_per_atom": 8.9, "centre_eV": -2.27, "lower_mark_eV": -4.0, "upper_mark_eV": -1.0}, "As 4s": {"electrons_per_atom": 1.7, "centre_eV": -11.76, "lower_mark_eV": -12.6, "upper_mark_eV": -7.6}, "As 4p": {"electrons_per_atom": 4.1, "centre_eV": -3.9, "lower_mark_eV": -5.7, "upper_mark_eV": -1.0}}, "states_at_the_fermi_level_per_eV_per_atom": 0.52, "mean_states_per_eV_per_atom_in_ranges_from_the_fermi_level": {"−1.5 to 0 eV": 0.82, "−0.3 to 0 eV": 0.53, "0 to 0.3 eV": 0.47, "0 to 1.5 eV": 0.55}, "shares_at_the_fermi_level_percent": {"As 4p": 31, "Co 3d": 28, "Ni 3d": 19, "Sr 4d": 13, "As 4s": 2, "the rest": 7}, "states_at_the_fermi_level_per_eV_per_atom_of_its_element": {"Sr 4d": 0.34, "Co 3d": 0.71, "Ni 3d": 0.49, "As 4s": 0.032, "As 4p": 0.4}}, "structure": {"cell": {"a": 3.988, "c": 11.492}, "sites": [["Sr", "2a", 0, 0, 0], ["Co", "2c", 0, 0.5, 0.25], ["Ni", "2d", 0, 0.5, 0.75], ["As", "4e", 0, 0, 0.3569]], "relaxed_in": "r²SCAN", "starting_structure": "a calculated one from the Alexandria database"}, "ground_state": {"method": "r²SCAN", "program": "our DFT code", "energy_above_hull_meV_per_atom": 0, "magnetic_order": "ferromagnetic", "kind_of_order_is_decided_in_this_method": false}, "notes_on_the_results": {"notes": ["Within 1.5 eV of the Fermi level the density of states, per eV and atom and averaged over about 0.1 eV, is highest (1.43) at −1.15 eV. It stays above half of that from −2.48 to −0.78 eV, which reaches beyond those 1.5 eV. Within 1.5 eV of the Fermi level it is lowest (0.33) at the upper end of that range.", "The remaining notes are on the crystal's structure and ground state.", "The magnetic order is undecided, since the lowest states are too close to rank with confidence."]}, "run_times": {"this_property": ["Our DFT code, r²SCAN single point with density of states, 2 runs (5 atoms, 10×10×10 k-mesh, 17×17×17 k-mesh for the density of states, spin-polarised): 44 to 51 s each on 16 vCPUs (AMD EPYC).", "Of these, the runs added for the analysis of the shells (methods run: r²SCAN) used 12 vCPU-minutes.", "Of these, the runs added for the analysis of the Fermi level (methods run: r²SCAN) used 14 vCPU-minutes.", "A calculation may also rest on runs that weren't added for it."]}}